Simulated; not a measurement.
{"formula": "InUI6", "space_group": "C2/m", "property": "magnetic ground state among collinear orders", "method": {"name": "r²SCAN+rVV10", "program": "dft", "known_error": "On compounds of Ce, Yb and the actinides in our tests, it told rightly whether a magnet has a net moment or is an antiferromagnet in 29 of 41, and gave moments to 30 of 43 that have no magnetic order. Its competing phases and elements may have used any of our builds. Put on one zero, their energies agreed within 0.13 meV per atom in nine of ten, but about one magnetic run in fifty ended in another state."}, "notes": ["The moments are spins alone, and a site's is that within a sphere whose radius is about 0.4 of its atom's shortest bond.", "The values with spin–orbit coupling rest on a further run, with no atom moved and the spins started along c. All the others leave it out. A small change in an actinide's spin doesn't show that the coupling matters little.", "The polarisation is averaged over about 0.1 eV.", "A partly filled 5f shell has several states in r²SCAN, and a calculation can end in one that is up to 0.1 eV per atom above the lowest, with another gap and another ranking of the magnetic orders.", "The moments on uranium are the spins alone, without the orbital moment, which opposes the spin and is usually as large or larger. The real moments on uranium, and their order, may be quite different, or they may vanish.", "r²SCAN+rVV10 can give a metal moments that are too large, or that the real one lacks, and can choose the wrong order."], "caution": "Some of these results are doubtful; see the notes after them.", "values": {"magnetic_order": "ferromagnetic", "kind_of_order_is_decided_in_this_method": false, "net_moment_μB_per_formula_unit": 2.99, "magnetisation_T": 0.1, "site_moments_μB": {"In": 0.09, "U": 2.6}, "spin_polarisation_at_fermi_level_percent": 80, "with_spin_orbit": {"sizes_of_spin_moments_μB": {"U": 2.43}, "net_spin_moment_μB_per_formula_unit": 2.84}, "without_it_on_the_same_k_points": {"sizes_of_spin_moments_μB": {"U": 2.59}, "net_spin_moment_μB_per_formula_unit": 2.98}, "list_of_orders": [{"order": "parallel spins", "energy_meV_per_magnetic_atom": 0}, {"order": "spins opposed in all of the U–U pairs at 7.35 Å and none at 7.45 Å", "energy_meV_per_magnetic_atom": 7.7}, {"order": "spins opposed in half of the U–U pairs at 7.35 Å and half at 7.45 Å", "energy_meV_per_magnetic_atom": 8.0}, {"order": "spins opposed in 1/4 of the U–U pairs at 7.35 Å and half at 7.45 Å", "energy_meV_per_magnetic_atom": 9.9}]}, "structure": {"cell": {"a": 7.458, "b": 12.674, "c": 7.446, "beta": 108.46}, "sites": [["In", "2a", 0, 0, 0], ["U", "2d", 0, 0.5, 0.5], ["I", "4i", 0.2486, 0, 0.7501], ["I", "8j", 0.2658, 0.3337, 0.759]], "relaxed_in": "r²SCAN+rVV10", "starting_structure": "a calculated one from the Alexandria database"}, "ground_state": {"method": "r²SCAN+rVV10", "program": "dft", "energy_above_hull_meV_per_atom": 89}, "notes_on_the_results": {"notes": ["By their coarse meshes of k-points, the list's energies can be several meV off.", "The crystal's relaxation moved far from the starting structure.", "The magnetic order is undecided, since the lowest states are too close to rank with confidence. One of them has opposed spins and no net moment, and the values are for another.", "This is the lowest state found from 12 collinear starts. The list's distances and energies, per U, are from rougher runs with fewer k-points, on the structure relaxed from parallel spins. With the full k-points, and relaxed only where that promised a gain, the best other state lies 0.1 meV per U higher. The list leaves out further states, from +14.7 up.", "The minority spin has a gap of 1.38 eV, with the Fermi level within 0.05 eV of its upper edge. r²SCAN puts the filled 5f levels of uranium too high and the empty ones too low, which can close a gap, and then makes its magnetic order and spin polarisation unreliable. Such salts are usually insulators, so the real crystal may well have a gap."]}}